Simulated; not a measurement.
{"formula": "HgCdS2", "space_group": "R-3m", "property": "relaxed structure and formation energy", "method": {"name": "r²SCAN+rVV10", "program": "dft"}, "notes": ["A learned potential took the relaxation's first steps, and DFT finished it. No distortion of lower symmetry was looked for, except any that an order of spins or orbitals brings, so the crystal may be unstable against one.", "The values with spin–orbit coupling rest on a further run, with no atom moved. All the others leave it out.", "The hull is built from a list of measured and predicted phases of these elements, in the same method. Most of those were relaxed by a learned potential and then loosely by DFT, which in a few left the potential's cell as it was.", "The formation energy is relative to solid Hg, hcp Cd and orthorhombic S₈.", "Without spin–orbit coupling, a narrow gap in r²SCAN+rVV10 of a compound of Sb, Te, Hg or Tl can be too wide as well as too narrow."], "structure": {"cell": {"a": 4.06, "c": 21.81}, "sites": [["Hg", "3a", 0, 0, 0], ["Cd", "3b", 0, 0, 0.5], ["S", "6c", 0, 0, 0.1059]], "relaxed_in": "r²SCAN+rVV10", "before_relaxation": {"source": "a calculated one from the Alexandria database", "space_group": "R-3m", "cell": {"a": 4.165, "c": 21.856}, "sites": [["Hg", "3a", 0, 0, 0], ["Cd", "3b", 0, 0, 0.5], ["S", "6c", 0, 0, 0.1072]]}}, "values": {"formation_energy_eV_per_atom": -0.408, "energy_above_hull_meV_per_atom": 106, "cohesive_energy_eV_per_atom": 2.46, "band_gap_eV": 1.07, "gap_is_direct": false, "least_direct_gap_eV": 1.22, "density_g_per_cm3": 6.03, "volume_Å3_per_atom": 25.95, "magnetic_order": "none", "formation_energy_with_spin_orbit_eV_per_atom": -0.416, "band_gap_with_spin_orbit_eV": 1.09, "least_direct_gap_with_spin_orbit_eV": 1.22, "dimensions_of_bonding": 3, "is_polar": false, "nearest_neighbours_Å": {"Hg–S": 2.31, "Cd–S": 2.69}, "neighbours": {"Hg": "2 S at 2.31 Å (180° apart)", "Cd": "6 S at 2.69 Å [CdS₆ octahedron, angles 82 to 98°]", "S": "1 Hg at 2.31 Å and 3 Cd at 2.69 Å"}, "lowest_mixture_of_other_formulas": [{"formula": "CdS", "space_group": "P6_3mc", "share_of_atoms": 0.5, "formation_energy_eV_per_atom": -0.786, "structure_is_from": "the Materials Project"}, {"formula": "HgS", "space_group": "P3_221", "share_of_atoms": 0.5, "formation_energy_eV_per_atom": -0.242, "structure_is_from": "the Materials Project"}], "energy_above_that_mixture_meV_per_atom": 106}, "notes_on_the_results": {"notes": ["Through its 6 S, Cd shares edges with 6 Cd. That count leaves out Hg.", "Another structure of this formula, one built by analogy in space group P-4m2, lies 80 meV per atom below the crystal. That structure has a formation energy of −0.488 eV per atom and 25.2 Å³ per atom, and is listed with 4 atoms in its primitive cell. On its own mesh of k-points, that structure's gap is 0.6 eV in r²SCAN+rVV10 (a full calculation, which looks between those k-points, may find it up to 1 eV narrower, or closed).", "No moments survive from a start with parallel spins.", "The band gap is indirect, from the zone-boundary point k = (0, 0.5, 1) to Γ. The least direct gap lies at Γ. Here k is in the reciprocal axes of the conventional cell."], "on_the_method": {"known_error": "On compounds with a large volume per atom in our tests, it missed measured formation enthalpies by 0.06 eV per atom and volumes by 1.7% on average. Its competing phases and elements may have used any of our builds. Put on one zero, their energies agreed within 0.13 meV per atom in nine of ten, but about one magnetic run in fifty ended in another state."}}, "run_times": {"relaxation_and_ground_state": ["The learned potential PET-MAD, first guess at the structure, which DFT may not use (4 atoms): 12 s on 4 vCPUs (AMD EPYC).", "r²SCAN+rVV10 single point, 3 runs (4 atoms): from 8 s (108 k-points, spin-polarised) to 8 s (64 k-points) on 4 vCPUs (Intel Xeon), summing to 24 s.", "r²SCAN+rVV10 relaxation (4 atoms, 108 k-points, 5 steps): 8 s on 4 vCPUs (Intel Xeon).", "r²SCAN+rVV10 single point with band energies, 2 runs (4 atoms, 108 k-points): 7 s (bands at 68 k-points) and 11 s (bands at 19 k-points) on 4 vCPUs (Intel Xeon).", "r²SCAN+rVV10+SOC single point with band energies (4 atoms, 64 k-points, bands at 10 k-points): 11 s on 4 vCPUs (Intel Xeon).", "Together these used 4.9 vCPU-minutes."]}}